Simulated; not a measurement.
{"property": "capture of carriers at a defect's level", "host": "monoclinic HfO₂", "formula": "HfO2", "space_group": "P2_1/c", "defect": "Lu on a site of Hf next to Si on a site of Hf", "symbol": "Lu_Hf–Si_Hf", "level": "(0/-1)", "method": "Every value is calculated by DFT, and not measured, in our plane-wave PAW DFT code. Each is under its method's name: the screened hybrid HSE06; DD-r²SCAN, which is r²SCAN with a share of 1/ε∞ = 0.22 of unscreened exact exchange; the middle-range hybrid HISS; or plain r²SCAN, whose gap is too narrow. The cell has 144 sites, on r²SCAN's lattice, with one mean-value k-point and smooth cutoffs centred on 510 eV (HSE06 and HISS) and 540 eV (DD-r²SCAN and r²SCAN). Each charge's start came from a search of many sites, shapes and spins in r²SCAN and HSE06, on an earlier build. HSE06 relaxed those starts. To find two states that a downhill path joins, one charge's structure is then given the other charge and relaxed. Each method relaxed both states at those spins, and followed each along the line through the minima, with closed shells kept unpolarised. Lower electronic states were searched for at both minima's structures, and not at the other points. The points take a looser SCF tolerance than the default, which moved a test's energy by under 0.2 meV. Where the carrier leaves its orbital on the defect, the difference of the two curves is extended as a straight line. Levels have Kumagai and Oba's correction (Phys. Rev. B 89, 195205), and count from that method's own band edges. The ions beyond the cell are added, as a second vibration that a point charge displaces, to the relaxation energies, Huang–Rhys factors, light, barriers and cross-sections. Cross-sections follow Alkauskas, Yan and Van de Walle (Phys. Rev. B 90, 075202), on each method's anharmonic curves. All take HSE06's electron–phonon coupling with the bands within 26 meV of the edge, uncorrected for the cell's charge, and a point charge's Sommerfeld factor at HSE06's harmonic mean mass. That analysis is by our own code. There is no spin–orbit coupling, dispersion term, vibrational entropy or narrowing of the gap by vibrations.", "lab_check": {"result": "This kind missed most of the marks that were set before it was compared with measurements. Only its levels passed. The figures are HSE06's, mostly for Si, Ge and GaN, and no gate oxide or silicon nitride was checked.", "levels": "Passed in HSE06 and DD-r²SCAN, and missed in the other two. 55 of 57 were found, and missed by 0.13 eV on average (10% of the gap), and by up to 0.67. DD-r²SCAN's missed by 0.13, HISS's by 0.18 and r²SCAN's by 0.28. Differences within a host missed by 0.14 eV, which is 90% of their mean size, though those over 0.2 eV had the right sign in 93% of pairs. The only three in oxides (Ga₂O₃ and ZnO) were all about 0.4 eV too shallow (34 to 71% of their depth). HSE06's gaps of GaN and AlN are 8% too narrow, and the other hybrids' 5 to 16% too wide. Oxides' gaps may be further off.", "relaxation_energies": "Missed. 20 were too large by 0.17 eV on average (53% of the measured mean), as an offset and not a factor, and the other hybrids' were larger still. In GaN about 0.07 eV of that comes from how the measured ones are defined. Changes within a host were good to 28%, and those over 0.1 eV had the right sign in 96% of pairs. Ten phonon energies were 37% too low, largely as they leave out the ions beyond the cell.", "light": "Missed. All 16 energies were too low, by 0.45 eV on average (17%; DD-r²SCAN's missed by 12% and HISS's by 11%) and by up to 1.3 in ZnO, though changes over 0.2 eV within a host all had the right sign. Ten widths in GaN were within 11% on average, but their order was unreliable.", "cross_sections": "Missed badly. 30 of 44 got a value. The 16 that release under three times their relaxation energy were off by a median factor of 10, and by up to 10⁵. The other 14 were off by a median factor of about 6,000, and by up to 10¹⁰ or more, nearly all too low, as were all 7 at attractive centres.", "barriers": "Missed. The cross-sections' own had a value for only 11, which missed by 0.02 eV on average, or as much as their size. Of the 16 classical barriers on the curves, 8 were under 0.1 eV, and the rest were 0.12 to 2.3 eV. So a high barrier or a small cross-section here doesn't show that the real capture is slow."}, "known_error": "A random sample, of 69 levels of 25 defects, was repeated in HSE06 in a cell about twice as large, at one k-point. In gaps over 2 eV the levels moved by 0.3% of the gap on average, the relaxation energies by 1.5% of their mean and the barriers by 5% of theirs. In narrower gaps those were 1.3%, 7% and 27%, the last mostly in a few cases. Cross-sections typically moved under twofold, but at worst by over 10⁵ (in Ge). By the later, fuller set of those repeats, about one in nine distances between the minima, and one in seven Huang–Rhys factors, moved by 10% or more. Searching 26 crossings in all coordinates changed their barriers by about 20% of their mean, and lowered 5 by over 0.1 eV. In a small cell, VASP's HSE06 repeated 172 sums of the two relaxation energies to 0.3% of their mean in the wider gaps, and to 0.5% in the narrower. In one more it ended in another electronic state, and was 55% higher. A barrier that rests on an extended curve is rough. Searching 61 defects again, with three times the random moves, found a lower state at 7 of their 183 stable charges (4%).", "definitions": "Q is the mass-weighted distance along the straight line from the higher charge's minimum (x = 0) to the lower's (x = 1). A charge's relaxation energy is its energy at the other's structure above its own minimum. Its phonon energy is from the cell's curvature along Q about that minimum, and its Huang–Rhys factor counts the phonons in its relaxation. A barrier on the curves is the least classical energy at which the two states meet, with the carrier at its band's edge. Tunnelling or a crossing off the line can make a real activation energy far lower, and a repulsive centre's field adds to it. Marcus's is (released − λ)²/4λ, for the mean relaxation energy λ, where the two are within twofold. A capture is inverted if it releases more than the final charge's relaxation energy. Light's energies are vertical ones, between the level and that band's edge. They're given where they lie in the gap and both charges keep the carrier on the defect, and don't show that it glows. A width is at half height, for a Gaussian. It takes one vibration along the line for all those in the cell, and so is narrower than they would give wherever soft and stiff ones both take part. A cross-section is for direct capture by many phonons alone, into one final structure, and is the coefficient over √(3kT/m), with the density-of-states mass. It leaves out capture through excited or hydrogen-like states, other vibrations, Auger capture and light, so a real one can be far larger. The carrier is taken to be in its band, though many oxides trap holes by themselves. A host's atom between the sites, with an empty site beside it, has sometimes just swung aside by about 1 Å, with its bonds whole. A small v is a vacancy.", "notes_with_values_in_HSE06_unless_they_name_another_method": ["In this host HSE06 traps a hole with no defect, about 0.11 eV from its band's edge. So a defect binds one only by as much as its level is deeper than that.", "Some of these results are doubtful; see the notes after them."], "band_gap_eV": {"HSE06": 5.72, "DD-r²SCAN": 6.58, "HISS": 6.58, "r²SCAN": 4.59}, "level_above_valence_band_eV": {"HSE06": 1.13, "DD-r²SCAN": 1.41, "HISS": 1.4, "r²SCAN": 0.47}, "distance_between_the_minima_u½Å": {"HSE06": 3.92, "DD-r²SCAN": 5.25, "HISS": 5.26, "r²SCAN": 3.58}, "longest_move_of_an_atom_Å": {"HSE06": 0.36, "DD-r²SCAN": 0.55, "HISS": 0.56, "r²SCAN": 0.33}, "part_of_each_relaxation_energy_from_ions_beyond_the_cell_eV": 0.28, "states": [{"charge": 0, "net_spin_μB": 1, "structure_in_HSE06": "One Si lies 0.46 Å from a 7-fold site of Hf, with 5 O at 1.67 to 1.84 Å. One Lu lies on a 7-fold site of Hf, with 7 O at 2.12 to 2.85 Å. Those two atoms are 4.07 Å apart.", "relaxation_is_a_rough_one_from_an_extended_curve_in": "HSE06, DD-r²SCAN, HISS and r²SCAN", "relaxation_energy_eV": {"HSE06": 1.3, "DD-r²SCAN": 1.57, "HISS": 1.48, "r²SCAN": 1.08}, "phonon_energy_meV": {"HSE06": 27, "DD-r²SCAN": 44, "HISS": 46, "r²SCAN": 25}, "Huang_Rhys_factor": {"HSE06": 41.0, "DD-r²SCAN": 33.0, "HISS": 30.0, "r²SCAN": 36.0}}, {"charge": -1, "net_spin_μB": 0, "structure_in_HSE06": "One Si lies 0.38 Å from a 7-fold site of Hf, with 5 O at 1.68 to 1.99 Å. One Lu lies on a 7-fold site of Hf, with 7 O at 2.13 to 2.38 Å. Those two atoms are 3.74 Å apart.", "relaxation_energy_eV": {"HSE06": 1.84, "DD-r²SCAN": 2.05, "HISS": 2.19, "r²SCAN": 1.55}, "phonon_energy_meV": {"HSE06": 30, "DD-r²SCAN": 32, "HISS": 33, "r²SCAN": 30}, "Huang_Rhys_factor": {"HSE06": 56.0, "DD-r²SCAN": 58.0, "HISS": 61.0, "r²SCAN": 46.0}}], "electron_capture": {"reaction": "Lu_Hf–Si_Hf(0) + e⁻ → Lu_Hf–Si_Hf(-1)", "centre": "neutral", "energy_released_eV": {"HSE06": 4.59, "DD-r²SCAN": 5.17, "HISS": 5.17, "r²SCAN": 4.12}, "barrier_rests_on_an_extended_curve_in": "r²SCAN", "barrier_on_the_curves_eV": {"DD-r²SCAN": "over 2.5", "HISS": "over 2.5"}, "Marcus's_barrier_eV": {"HSE06": 1.45, "DD-r²SCAN": 1.56, "HISS": 1.51, "r²SCAN": 1.49}, "emitted_light_eV": {"HSE06": 2.75, "DD-r²SCAN": 3.12, "HISS": 2.98, "r²SCAN": 2.57}, "its_width_at_0_K_eV": {"HSE06": 0.65, "DD-r²SCAN": 0.52, "HISS": 0.54, "r²SCAN": 0.61}, "direct_multiphonon_cross_section_at_300_K_cm²": {"HSE06": "under 1e-24", "r²SCAN": "under 1e-24"}, "in_HSE06": {"coupling_eV_per_u½Å": 0.018, "coupling_taken_at": "Lu_Hf–Si_Hf(0)", "Sommerfeld_factor_at_300_K": 1.0}}, "hole_capture": {"reaction": "Lu_Hf–Si_Hf(-1) + h⁺ → Lu_Hf–Si_Hf(0)", "centre": "attractive", "energy_released_eV": {"HSE06": 1.13, "DD-r²SCAN": 1.41, "HISS": 1.4, "r²SCAN": 0.47}, "barrier_rests_on_an_extended_curve_in": "HSE06, DD-r²SCAN, HISS and r²SCAN", "barrier_on_the_curves_eV": {"HSE06": 0.01, "DD-r²SCAN": 0.01, "HISS": 0.0}, "Marcus's_barrier_eV": {"HSE06": 0.03, "DD-r²SCAN": 0.02, "HISS": 0.03, "r²SCAN": 0.14}, "absorbed_light_that_frees_the_carrier_eV": {"HSE06": 2.97, "DD-r²SCAN": 3.46, "HISS": 3.6, "r²SCAN": 2.02}, "doubts_on_the_cross_section": "The coupling along the line is very weak, as it is where symmetry forbids it, so other vibrations, or a band just past the edge, may carry the capture. An attractive centre often captures much faster through its hydrogen-like states.", "direct_multiphonon_cross_section_at_300_K_cm²": {"HSE06": 2.2e-16, "r²SCAN": 6.1e-18}, "in_HSE06": {"coupling_eV_per_u½Å": 0.0006, "coupling_taken_at": "Lu_Hf–Si_Hf(0)", "Sommerfeld_factor_at_300_K": 15.0, "coefficient_at_300_K_cm³_per_s": 1.4e-09, "cross_section_cm²": {"150 K": 4.8e-16, "450 K": 1.3e-16}, "its_activation_energy_near_300_K_eV": -0.03}}, "agreement_between_methods": {"the_level_lies": {"in the gap's lower half": "HSE06, DD-r²SCAN, HISS and r²SCAN"}, "the_lower_barrier_on_the_curves_is": {"the hole's": "HSE06, DD-r²SCAN, HISS and r²SCAN"}, "the_electron's_capture_is": {"inverted": "HSE06, DD-r²SCAN, HISS and r²SCAN"}, "the_hole's_capture_is": {"not inverted": "HSE06, DD-r²SCAN, HISS and r²SCAN"}, "range_of_λ_among_the_hybrids_as_percent_of_its_mean": 15}, "atoms_in_HSE06": {"orbital_that_takes_the_carrier": "By Löwdin's projections at x = 0.5 and one k-point, which can make like atoms differ, it has 45% on O13 (mostly p) and 35% on O2 (mostly p), and 7% on the half of the atoms that is furthest from the defect.", "bonds_and_near_distances_that_change_most_Å_from_0_to_-1": ["O2–Lu1 2.851 → 2.360", "O2–O13 2.12 → 2.56", "O3–Si1 1.783 → 1.989", "O5–Hf2 2.489 → 2.615", "O9–Lu1 2.215 → 2.325", "O10–Lu1 2.283 → 2.384", "Hf1–O13 2.110 → 2.023"], "columns": "atom | place at x = 0, in Å from the defect's middle | move to x = 1, in Å | moments at x = 0 and 1, in μB | Bader charges likewise", "nearest_atoms": ["Si1 | 1.37 -1.47 -0.30 | -0.10 0.14 0.05 | 0.01 0.00 | 3.28 3.25", "Lu1 | -1.37 1.47 0.30 | 0.13 -0.09 0.00 | 0.01 0.00 | 2.24 2.25", "O1 | -0.12 -2.22 -0.38 | -0.01 -0.02 -0.03 | 0.01 0.00 | -1.52 -1.52", "O2 | 1.03 -0.04 0.62 | -0.35 0.08 -0.02 | 0.46 0.00 | -1.22 -1.54", "O3 | 2.46 -2.51 -1.26 | 0.01 -0.03 -0.02 | 0.00 0.00 | -1.52 -1.47", "O4 | 0.88 -0.56 -1.79 | -0.02 0.00 -0.03 | 0.02 0.00 | -1.47 -1.49", "O5 | 2.13 -2.35 1.12 | -0.02 0.13 -0.04 | 0.00 0.00 | -1.51 -1.52", "O6 | -0.14 3.03 -0.44 | 0.00 0.02 0.00 | 0.00 0.00 | -1.37 -1.37", "O7 | -0.53 2.12 2.21 | 0.02 0.01 0.01 | 0.00 0.00 | -1.37 -1.37", "O8 | -2.02 -0.05 -1.13 | -0.02 -0.02 -0.01 | 0.00 0.00 | -1.42 -1.42", "O9 | -2.95 2.63 1.34 | 0.02 -0.03 0.00 | 0.00 0.00 | -1.41 -1.42", "O10 | -2.52 2.56 -1.34 | 0.01 -0.01 -0.01 | 0.00 0.00 | -1.41 -1.41", "O11 | -2.48 -0.11 1.55 | -0.01 -0.01 0.00 | 0.00 0.00 | -1.41 -1.41", "O12 | 3.26 0.09 -1.17 | -0.08 -0.04 0.07 | 0.00 0.00 | -1.38 -1.39", "O13 | 2.85 0.13 1.69 | 0.10 0.06 0.08 | 0.45 0.00 | -1.07 -1.35", "Hf1 | 3.32 -1.51 2.93 | 0.01 0.08 -0.02 | 0.01 0.00 | 2.77 2.76", "Hf2 | 1.07 -4.13 2.50 | -0.02 0.00 0.02 | 0.00 0.00 | 2.76 2.75", "O14 | 4.54 2.20 2.19 | 0.07 0.07 -0.01 | 0.01 0.00 | -1.35 -1.35"]}, "curves_in_HSE06": {"columns": "x | Q in u½Å | the cell's energy in eV above its own minimum, of Lu_Hf–Si_Hf(0) | of Lu_Hf–Si_Hf(-1). Brackets mark a point that the curve leaves out, as one charge's electrons are changing their state there or before it, and a dash one that wasn't obtained.", "points": ["-1.13 | -4.44 | 2.638 | (7.970)", "-0.88 | -3.44 | 1.437 | 6.115", "-0.61 | -2.39 | 0.634 | 4.339", "-0.34 | -1.33 | 0.178 | 2.888", "0.00 | 0.00 | 0.000 | 1.553", "0.25 | 0.98 | 0.080 | 0.862", "0.50 | 1.96 | 0.291 | 0.383", "0.75 | 2.94 | 0.593 | 0.097", "1.00 | 3.92 | (0.918) | 0.000", "1.30 | 5.11 | (1.124) | 0.155", "1.59 | 6.23 | – | 0.634", "1.85 | 7.24 | – | 1.448", "2.09 | 8.18 | – | 2.662"]}, "host_crystal": {"primitive_cell_Å": ["5.1136 0.0000 -0.0068", "0.0000 5.1816 0.0000", "-0.8647 0.0000 5.2237"], "supercell_matrix": [[-1, 2, -1], [1, 2, 1], [2, -1, -1]], "nearest_image_Å": 12.4, "means_over_directions_in_r²SCAN": {"optical_permittivity": 4.55, "static_permittivity": 17.6, "mean_longitudinal_optical_phonon_meV": 83}, "masses_of_one_band_and_valley_in_HSE06": {"electron": {"density_of_states": 1.6, "harmonic_mean": 1.3}, "hole": {"density_of_states": 3.1, "harmonic_mean": 2.7}}}, "notes_on_the_results": {"notes_with_values_in_HSE06_unless_they_name_another_method": ["The search for starts, in HSE06 or r²SCAN, met a state well under its own lowest Lu_Hf–Si_Hf(0), at this charge or another, in which the host had rearranged further or another defect had formed. That state wasn't taken as a start.", "This Lu_Hf–Si_Hf(-1) lies 0.13 eV above the lowest that was found at that charge, and so is metastable. The level between the two charges' lowest states is at 1.00 eV from the valence band's edge.", "In DD-r²SCAN and HISS an atom ended over 0.25 Å from its start, so the values are for another structure than HSE06's."]}, "run_times": ["HSE06 relaxation and search for lower electronic states in our DFT code, 4 runs (144 atoms): 30 to 47 s each on one H100.", "HSE06 in our DFT code: both charges' relaxations, the points of both curves, and the searches for lower electronic states (144 atoms): 234 s on one H100.", "HSE06 relaxation of the perfect supercell, and band edges in the primitive cell, in our DFT code (144 atoms): 19 s on one H200.", "HSE06 electron–phonon couplings with the band edges in our DFT code (144 atoms): 154 s on one H100.", "DD-r²SCAN in our DFT code: both charges' relaxations, the points of both curves, and the searches for lower electronic states (144 atoms): 325 s on one H100.", "DD-r²SCAN relaxation of the perfect supercell, and band edges in the primitive cell, in our DFT code (144 atoms): 17 s on one H200.", "HISS in our DFT code: both charges' relaxations, the points of both curves, and the searches for lower electronic states (144 atoms): 364 s on one H100.", "HISS relaxation of the perfect supercell, and band edges in the primitive cell, in our DFT code (144 atoms): 49 s on one H200.", "r²SCAN in our DFT code: both charges' relaxations, the points of both curves, and the searches for lower electronic states (144 atoms): 1,526 s on 32 vCPUs (AMD EPYC 9755).", "r²SCAN relaxation of the perfect supercell, and band edges in the primitive cell, in our DFT code (144 atoms): 20 s on 32 vCPUs (AMD EPYC)."]}